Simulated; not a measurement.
{"formula": "RbAgYCl6", "space_group": "C2", "property": "band gap", "method": {"name": "HSE06, without phonons or spin–orbit coupling", "program": "dft", "known_error": "We have no test on such magnets, and in our tests on 44 magnetic insulators of 3d metals HSE06 missed the measured gap by 0.7 eV on average."}, "notes": ["Whether the gap is direct is judged in the zone of the magnetic cell, which is twice as large as the crystal's primitive cell and folds its bands.", "The remaining notes are on the crystal's structure and ground state.", "r²SCAN+rVV10 can choose the wrong magnetic order, or give one to a crystal that really has none."], "caution": "The crystal's structure or ground state is in some doubt; see the notes after the results.", "structure": {"cell": {"a": 7.082, "b": 11.212, "c": 7.099, "beta": 94.46}, "sites": [["Rb", "2a", 0, 0, 0], ["Ag", "2b", 0, 0.3153, 0.5], ["Y", "2b", 0, 0.6617, 0.5], ["Cl", "4c", 0.124, 0.4749, 0.7139], ["Cl", "4c", 0.1815, 0.7952, 0.7456], ["Cl", "4c", 0.1865, 0.163, 0.6877]], "relaxed_in": "r²SCAN+rVV10", "starting_structure": "a calculated one from the Alexandria database"}, "values": {"band_gap_eV": 1.62, "gap_type": "indirect", "least_direct_gap_eV": 1.73, "sizes_of_the_largest_moments_within_atomic_spheres_μB": {"Ag": 0.43, "Cl": 0.13}}, "ground_state": {"method": "r²SCAN+rVV10", "program": "dft", "energy_above_hull_meV_per_atom": 71, "band_gap_eV": 0.64, "magnetic_order": "antiferromagnetic", "kind_of_order_is_decided_in_this_method": false}, "notes_on_the_results": {"notes": ["The remaining notes are on the crystal's structure and ground state.", "The magnetic order is undecided, since the lowest states are too close to rank with confidence.", "The gap depends on the order: in r²SCAN+rVV10 and on the same k-points, another state, with a net moment of 1.0 μB per formula unit, has a gap that is 0.06 eV narrower."]}, "run_times": {"this_property": ["HSE06 single point with band energies (18 atoms, 18 k-points, bands at 5 k-points, spin-polarised): 73 s on 32 vCPUs (Intel Xeon)."]}}